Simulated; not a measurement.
{"formula": "C6H8N4S", "space_group": "C2/c", "property": "relaxed structure and formation energy", "method": {"name": "r²SCAN+rVV10", "program": "dft", "known_error": "On molecular and organic crystals with hydrogen in our tests, none with a Hubbard U, it put 14 formation energies 0.1 eV per atom below their measured enthalpies, and made volumes 5% too small, on average. Its competing phases and elements may have used any of our builds. Put on one zero, their energies agreed within 0.13 meV per atom in nine of ten, but about one magnetic run in fifty ended in another state."}, "notes": ["The hull is built from a list of measured and predicted phases of these elements, in the same method. Most of those were relaxed by a learned potential and then loosely by DFT, which in a few left the potential's cell as it was.", "The formation energy leaves out zero-point energy, which matters with so much hydrogen, and in our tests those of compounds rich in N–H bonds lay 0.06 to 0.19 eV per atom below their measured enthalpies.", "The cohesive energy is relative to free atoms, and not to free molecules.", "An organic compound can lie far above the hull and still keep, since its bonds change only over high barriers.", "The groups are judged by their atoms' distances, and leave out bonds to metals.", "A label such as C1 counts that element's sites, in the structure's order.", "The formation energy is relative to graphite, H₂ molecules, N₂ molecules and orthorhombic S₈.", "Our list of phases has no other structure of this formula, so none was compared.", "In a crystal of molecules, the gap in r²SCAN+rVV10 was typically 35 to 45% narrower than by G₀W₀ in our tests."], "values": {"formation_energy_eV_per_atom": -0.034, "energy_above_hull_meV_per_atom": 194, "cohesive_energy_eV_per_atom": 4.62, "band_gap_eV": 3.07, "gap_is_direct": false, "least_direct_gap_eV": 3.1, "density_g_per_cm3": 1.57, "volume_Å3_per_atom": 9.33, "magnetic_order": "none", "covalent_groups_of_non_metals_per_formula_unit": {"C6H8N4S": 1}, "dimensions_of_bonding": 0, "is_polar": false, "nearest_neighbours_Å": {"H–N": 1.02, "C–H": 1.08, "C–N": 1.33, "C–S": 1.69}, "neighbours": {"C1": "1 H at 1.09 Å, 1 N at 1.34 Å and 1 C at 1.38 Å (N–C–C 124°)", "C2, C5 and C6": "1 H at 1.08 Å and 2 C at 1.38 to 1.40 Å (C–C–C 118 to 119°)", "C3": "2 N at 1.33 and 1.39 Å and 1 C at 1.40 Å", "C4": "2 N at 1.34 and 1.36 Å (118° apart) and 1 S at 1.69 Å", "H1": "1 N at 1.02 Å, facing 1 N at 2.73 Å (N–H···N 128°)", "H2, H3, H6 and H8": "1 C at 1.08 to 1.09 Å", "H4 and H5": "1 N at 1.03 Å, facing 1 N at 1.89 to 1.97 Å (N–H···N 130 to 168°)", "H7": "1 N at 1.02 Å, facing 1 S at 2.91 Å (N–H···S 141°)", "N1": "2 C at 1.33 and 1.34 Å (118° apart)", "N2": "1 H at 1.03 Å, 1 C at 1.34 Å and 1 N at 1.40 Å (C–N–N 123°)", "N3": "2 H at 1.02 Å (106° apart) and 1 N at 1.40 Å", "N4": "1 H at 1.03 Å and 2 C at 1.36 and 1.39 Å (C–N–C 130°)", "S": "1 C at 1.69 Å"}, "lowest_mixture_of_other_formulas": [{"formula": "C3H6N6", "space_group": "P2_1/c", "share_of_atoms": 0.351, "formation_energy_eV_per_atom": -0.23}, {"formula": "(NH4)2S", "space_group": "Fm-3m", "share_of_atoms": 0.338, "formation_energy_eV_per_atom": -0.377, "structure_is_from": "OQMD"}, {"formula": "C", "share_of_atoms": 0.246}, {"formula": "(NH4)2S5", "space_group": "P2_1/c", "share_of_atoms": 0.066, "formation_energy_eV_per_atom": -0.3, "structure_is_from": "the Materials Project"}], "energy_above_that_mixture_meV_per_atom": 194}, "measured": ["Measured at an unlisted temperature: a = 15.585 Å, b = 10.159 Å, c = 11.162 Å and β = 121.12° (Acta Crystallographica E, 2005; COD 2206223). The relaxed volume is 6.2% smaller. In the measured cell, the relaxed fractional coordinates put every atom but H within 0.09 Å of its measured place, and every H within 0.29 Å. A measured place of H is often rough, above all where it was found with X-rays, which hardly see H and put it too near the atom that it is bonded to.", "Measured: volume 9.95 Å³/atom (293 K, diffraction)."], "structure": {"cell": {"a": 15.159, "b": 10.052, "c": 11.026, "beta": 122.38}, "sites": [["C", "8f", 0.0952, 0.1331, 0.0145], ["C", "8f", 0.1118, 0.0158, 0.9644], ["C", "8f", 0.1235, 0.2599, 0.866], ["C", "8f", 0.1268, 0.4922, 0.3618], ["C", "8f", 0.1379, 0.0237, 0.8611], ["C", "8f", 0.1444, 0.1467, 0.8111], ["H", "8f", 0.0469, 0.3154, 0.4708], ["H", "8f", 0.0768, 0.1325, 0.0971], ["H", "8f", 0.107, 0.0788, 0.507], ["H", "8f", 0.1095, 0.4334, 0.0204], ["H", "8f", 0.1353, 0.3819, 0.7254], ["H", "8f", 0.1543, 0.0663, 0.3226], ["H", "8f", 0.1719, 0.3017, 0.5325], ["H", "8f", 0.1688, 0.1569, 0.7354], ["N", "8f", 0.0999, 0.2533, 0.9663], ["N", "8f", 0.1144, 0.4819, 0.4725], ["N", "8f", 0.1179, 0.3598, 0.5363], ["N", "8f", 0.1289, 0.3834, 0.8139], ["S", "8f", 0.1441, 0.3592, 0.2826]], "relaxed_in": "r²SCAN+rVV10", "before_relaxation": {"source": "a measured one from the Crystallography Open Database", "space_group": "C2/c", "cell": {"a": 15.585, "b": 10.159, "c": 11.162, "beta": 121.12}, "sites": [["C", "8f", 0.0971, 0.136, 0.0092], ["C", "8f", 0.1135, 0.0215, 0.9599], ["C", "8f", 0.124, 0.2617, 0.8623], ["C", "8f", 0.1274, 0.4923, 0.3583], ["C", "8f", 0.1379, 0.0291, 0.8573], ["C", "8f", 0.144, 0.1503, 0.8075], ["H", "8f", 0.0543, 0.328, 0.468], ["H", "8f", 0.0821, 0.1307, 0.0797], ["H", "8f", 0.1084, 0.0596, 0.4944], ["H", "8f", 0.1114, 0.454, 0.005], ["H", "8f", 0.134, 0.3825, 0.7373], ["H", "8f", 0.15, 0.0471, 0.3223], ["H", "8f", 0.157, 0.32, 0.529], ["H", "8f", 0.161, 0.1579, 0.7392], ["N", "8f", 0.1014, 0.2557, 0.9618], ["N", "8f", 0.1163, 0.4823, 0.4682], ["N", "8f", 0.117, 0.3604, 0.5292], ["N", "8f", 0.1291, 0.3846, 0.8106], ["S", "8f", 0.1428, 0.3608, 0.2785]]}}, "notes_on_the_results": {"notes": ["DFT reaches this structure both by itself and after a learned potential has taken the relaxation's first steps. No distortion of lower symmetry was looked for, except any that an order of spins or orbitals brings, so the crystal may be unstable against one.", "Its volume ends 6% smaller than in the measured structure from which it began. The calculation leaves out thermal and zero-point expansion.", "The strongest bonds, judged by their lengths, form separate C₆H₈N₄S groups, and the shortest contact between those is H–N at 1.97 Å. Between atoms other than H it is N–N at 2.98 Å.", "No moments survive from a start with parallel spins.", "The band gap is indirect, from a point near k = (0, 0.57, 0) to a point near k = (0.57, 0, −0.53). The least direct gap lies at a point near k = (0.67, 0, −0.67). Here k is in the reciprocal axes of the conventional cell."]}, "run_times": {"relaxation_and_ground_state": ["The learned potential PET-MAD, first guess at the structure, which DFT may not use (76 atoms): 25 s on 4 vCPUs (Intel Xeon).", "r²SCAN+rVV10 single point, 2 runs (76 atoms, 16 k-points, spin-polarised): 62 to 89 s each on 4 vCPUs (Intel Xeon).", "r²SCAN+rVV10 relaxation, 3 runs (76 atoms): from 3 s (16 k-points, 2 steps) to 7 s (16 k-points, 13 steps) on one H100 GPU, summing to 14 s.", "r²SCAN+rVV10 relaxation, 2 runs (76 atoms, 12 k-points): 43 s (7 steps) and 47 s (11 steps) on 4 vCPUs.", "r²SCAN+rVV10 single point with band energies, 2 runs (76 atoms, 16 k-points): 3 s (bands at 34 k-points) and 3 s (bands at 46 k-points) on one H100 GPU.", "Together these used 18 vCPU-minutes and 20 s of an H100."]}}